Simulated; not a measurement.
{"formula": "W2B", "space_group": "I4/mcm", "property": "electron–phonon coupling and superconductivity", "method": {"name": "An attempt at harmonic phonons and their coupling to the electrons by linear response in r²SCAN, without spin–orbit coupling", "program": "dft", "known_error": "In our tests, several metals that have been made had an imaginary phonon in PBEsol, and of the 48 that didn't, three had one in r²SCAN."}, "structure": {"cell": {"a": 5.561, "c": 4.758}, "sites": [["W", "8h", 0.1699, 0.6699, 0], ["B", "4a", 0, 0, 0.25]], "relaxed_in": "r²SCAN", "starting_structure": "a measured one from the Crystallography Open Database"}, "values": {"electron_phonon_coupling_lambda": null, "superconducting_temperature_K": null}, "measured": ["The measured superconducting critical temperature is 3.2 K (quoted by Xie et al., arXiv:1508.01234, 2015)."], "ground_state": {"method": "r²SCAN", "program": "dft", "energy_above_hull_meV_per_atom": 0, "magnetic_order": "none"}, "notes_on_the_results": {"notes": ["No value is given. In r²SCAN it has an imaginary harmonic phonon, of 8.5i meV at Γ. The crystal may distort, or be held by its atoms' own motion, or the functional may be wrong. In that phonon, B has 86% of the atoms' mean square displacement and W 14%. That displacement is 86% along c and 14% in the plane of a and b. Of the mean square motion between B and its nearest neighbours (B and W), 51% is along the bonds and the rest across them. The run stops at the first phonon past about 2.5i meV, so any that it hadn't reached may be more strongly imaginary. Spin–orbit coupling is left out, which may matter with W."]}, "run_times": {"this_property": ["r²SCAN single point, 2 runs (6 atoms): 5 s (5×5×5 k-mesh) and 8 s (11×11×11 k-mesh) on 4 vCPUs (AMD EPYC).", "r²SCAN relaxation (6 atoms, 8×8×8 k-mesh, 6 steps): 10 s on 4 vCPUs (AMD EPYC).", "r²SCAN relaxation (6 atoms, 11×11×11 k-mesh, 5 steps): 9 s on 16 vCPUs (AMD EPYC).", "r²SCAN DFPT electron–phonon coupling with its ground state, Boltzmann resistivity and Eliashberg equations, stopped early after an imaginary phonon (6 atoms, 6×6×6 k-mesh, 3×3×3 q-mesh): 59 s on 16 vCPUs (AMD EPYC).", "Together these used 20 vCPU-minutes."]}}